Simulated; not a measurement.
{"material": "amorphous SiO₂/largely crystalline HfO₂ with an oxide layer of 75% Rb and 25% Ta", "family": "dipole layers between amorphous silica and largely crystalline hafnia", "design": {"dopant": "Ta", "codopant": "Rb", "share": 75}, "added_cations_1e14_per_cm2": {"Rb": 5.44, "Ta": 1.81}, "method": "Learned potentials made this structure. NEP89 quenched the two films, and PET-MAD relaxed them, and then, with every mass set to 25 u, melted the middle of the stack at 5000 K, held it at 3200 K for 4.5 ps, cooled it to 1400 K in 9 ps and then to 100 K, and relaxed it. r²SCAN at 500 eV (PAW, Γ point, dipole correction) then relaxed it for up to 12 steps, towards 0.12 eV/Å. Atoms tagged 0 stayed where the potentials put them, and those tagged 2 moved as one body. The undoped stacks' and crystalline oxides' values were calculated beforehand in the DFT code, with the same PAW files. A threshold shift is the vacuum step of a blank, which is the same stack with a layer of HfO₂, less this stack's.", "check_against_measurements": "This method missed its check: for six elements, differences between mean shifts were 0.32 V off, where 0.25 was allowed and predicting no change gives 0.44. That supports a large change's direction, and not its size. The other quantities are unchecked. No measured shift was compared for Rb.", "limits": "There is no silicon channel, gate metal or fixed charge, and the layer was put at the interface by hand. The potentials have no explicit long-range electrostatics. PET-MAD's energies favour large dipoles more than r²SCAN's do, so it probably exaggerates differences between layers. The slab's free faces can set its gap. The melt's height is fixed by an assumed volume for each oxide, which the added thickness mostly repeats.", "note": "This is one small glass. Its step scatters from glass to glass by 0.6 to 1.2 V, depending on the layer, so only the mean of many is a prediction. A state's shares are as the DFT code divides it among the atoms, and another division would give other shares.", "zero_of_the_shifts": "The blank only adds HfO₂ to HfO₂, which should shift nothing, yet its vacuum step lies 0.26 ± 0.05 V from that of the stack with no layer, for an unknown cause. So the zero of these shifts is unsure by about that much, and those from the blank were mostly more negative than the measured ones.", "threshold_shift_of_all_cells_V": {"mean": -1.514, "standard_error": 0.102, "cells": 122, "mean_from_the_stack_with_no_layer": -1.242}, "r2SCAN": {"vacuum_step_hafnia_less_silica_eV": 1.724, "slab_gap_eV": 2.096, "highest_filled_state_shares": {"O": 0.95, "Si": 0.0, "Hf": 0.05, "Ta": 0.0, "Rb": 0.0}, "lowest_empty_state_shares": {"O": 0.58, "Si": 0.4, "Hf": 0.0, "Ta": 0.0, "Rb": 0.01}, "threshold_shift_V": -3.313, "largest_force_left_eV_per_angstrom": 0.106, "dopants": {"Rb": {"effective_coordination_number": 4.8, "oxygen_bond_angstrom": 2.907, "share_of_its_oxygens_on_Si": 0.48, "share_of_its_oxygens_on_Hf": 0.61}, "Ta": {"effective_coordination_number": 5.43, "oxygen_bond_angstrom": 1.965, "share_of_its_oxygens_on_Si": 0.33, "share_of_its_oxygens_on_Hf": 0.58}}, "Si_O_Si_bridges": 44, "oxygens_on_one_Si": 8, "O_O_bonds": 0}, "structure_from_the_learned_potentials": {"cell_angstrom": [10.5, 10.5, 30.0], "elements": "O Si O O Si O O O O O O O Si Si O O Si Si O O Si O O O O O O Si Si O Si Si O Si Si Si O Si O O O Si Si O O O O O Si Si O O Si Si O O O O O O Si O O O O Si O O O O Si O O O O Hf O O Hf O O O O O O O Hf O O O O O O Hf O O O O Hf O O O Hf Hf O O Hf Hf O O O O O O O O Hf O Hf O Hf Hf O Hf O Hf O Hf O Hf Hf O Hf O O Hf O Hf Hf O O Hf O Hf O Ta O Ta Rb O Rb Rb O O Rb Rb O Rb O O", "tags": "1110101000100111000001001001111110110001010111110001001000010100101100101222221122111122212121221122121111222111111212221222212121112121222112111111111111111111", "positions_angstrom": [[2.048, 6.471, 9.206], [2.167, 8.012, 12.283], [10.372, 1.982, 11.066], [10.174, 3.996, 5.431], [4.928, 9.07, 16.348], [6.128, 1.006, 5.909], [5.722, 1.574, 10.409], [4.032, 7.667, 8.532], [0.287, 7.834, 7.747], [8.171, 8.088, 8.097], [5.498, 9.075, 14.782], [9.475, 1.37, 5.822], [5.433, 10.312, 6.803], [2.633, 4.917, 9.385], [10.03, 8.54, 10.047], [9.245, 10.339, 11.764], [9.619, 8.668, 8.497], [2.504, 10.096, 7.065], [2.319, 4.42, 5.81], [2.261, 8.677, 6.263], [0.765, 8.012, 6.203], [6.997, 7.03, 10.197], [1.303, 0.606, 6.692], [10.314, 9.224, 5.592], [5.938, 8.26, 12.279], [5.412, 8.695, 6.486], [7.575, 3.194, 5.733], [2.586, 4.947, 12.287], [4.916, 8.194, 13.565], [3.369, 5.009, 10.848], [7.137, 7.254, 11.803], [8.879, 1.257, 11.089], [9.918, 4.34, 10.136], [4.936, 7.294, 7.228], [6.16, 1.972, 11.978], [0.556, 3.42, 10.788], [6.409, 2.52, 8.035], [6.594, 1.3, 9.097], [6.242, 6.45, 7.675], [1.708, 3.546, 9.659], [8.523, 5.543, 8.655], [9.774, 8.834, 11.627], [10.264, 0.127, 6.476], [8.142, 1.127, 9.643], [1.241, 3.976, 12.158], [4.831, 6.648, 14.018], [8.626, 7.843, 12.16], [7.018, 5.889, 12.643], [9.132, 2.937, 6.14], [0.816, 5.0, 6.063], [6.099, 10.469, 8.286], [2.633, 8.414, 10.776], [6.217, 2.586, 6.41], [9.75, 4.507, 8.529], [1.996, 6.438, 12.596], [9.269, 3.171, 7.744], [0.504, 5.069, 7.661], [4.152, 6.164, 6.352], [0.719, 6.55, 5.499], [3.368, 8.657, 13.157], [3.755, 4.588, 6.582], [3.186, 3.198, 18.628], [2.544, 9.824, 8.657], [3.454, 4.271, 8.146], [0.683, 8.676, 12.443], [7.463, 6.754, 8.668], [5.762, 3.539, 12.106], [7.845, 2.01, 12.066], [3.888, 0.28, 6.662], [4.923, 3.544, 6.084], [2.654, 8.071, 9.215], [9.679, 10.195, 7.939], [1.829, 2.524, 15.403], [2.705, 2.424, 22.549], [10.479, 2.416, 22.744], [4.109, 7.665, 23.039], [2.737, 0.667, 24.5], [7.989, 0.667, 24.5], [10.49, 4.527, 19.234], [3.847, 9.174, 18.834], [10.473, 5.912, 22.748], [7.983, 4.166, 24.514], [1.368, 4.268, 20.747], [3.057, 0.879, 17.721], [3.308, 8.97, 16.194], [3.726, 5.848, 18.765], [9.356, 4.162, 23.039], [2.733, 4.164, 24.509], [0.298, 0.661, 24.558], [0.66, 2.493, 19.186], [2.696, 5.91, 22.552], [5.505, 7.767, 17.116], [7.946, 5.91, 22.554], [7.706, 5.795, 20.342], [7.956, 2.426, 22.553], [10.48, 9.41, 22.74], [6.483, 0.292, 20.105], [3.926, 7.386, 20.896], [1.447, 2.415, 24.131], [7.986, 7.663, 24.504], [1.007, 6.377, 19.438], [5.544, 7.67, 24.569], [4.953, 7.444, 19.076], [1.673, 2.451, 17.27], [8.973, 0.596, 20.944], [9.092, 4.245, 20.759], [4.109, 4.166, 23.038], [6.698, 2.418, 24.136], [5.225, 9.415, 22.747], [6.251, 5.69, 18.81], [3.913, 1.12, 20.666], [6.206, 4.165, 14.908], [9.124, 7.644, 20.862], [3.912, 4.2, 20.921], [6.594, 7.729, 20.24], [0.294, 7.664, 24.564], [5.008, 4.119, 19.225], [5.549, 0.666, 24.561], [9.361, 7.661, 23.036], [5.542, 4.166, 24.568], [7.794, 9.304, 20.511], [4.115, 0.668, 23.035], [2.734, 7.663, 24.506], [6.693, 5.915, 24.139], [5.23, 2.419, 22.746], [7.47, 2.162, 20.276], [5.222, 5.918, 22.753], [2.051, 9.574, 17.682], [2.703, 9.414, 22.551], [2.628, 5.877, 20.5], [10.21, 7.833, 18.867], [8.772, 1.93, 18.856], [1.446, 9.411, 24.131], [1.095, 0.888, 20.844], [7.955, 9.414, 22.552], [2.345, 2.454, 20.496], [0.292, 4.162, 24.565], [9.366, 0.662, 23.034], [6.696, 9.415, 24.133], [0.925, 9.367, 19.43], [9.008, 6.011, 18.747], [1.442, 5.91, 24.135], [8.917, 9.494, 18.846], [4.72, 0.605, 18.89], [5.412, 1.002, 12.928], [10.358, 0.674, 19.462], [3.573, 4.435, 13.419], [5.538, 4.88, 13.433], [8.165, 0.402, 16.533], [5.553, 10.389, 17.059], [10.035, 3.316, 14.401], [3.123, 0.78, 11.351], [0.633, 8.134, 17.149], [0.531, 4.205, 17.329], [4.461, 1.808, 15.228], [2.456, 6.075, 16.118], [6.587, 4.004, 20.59], [7.553, 6.171, 16.326], [5.893, 2.363, 18.726], [0.542, 0.606, 17.522]]}, "structure_after_r2SCAN": {"cell_angstrom": [10.5, 10.5, 30.0], "elements": "O Si O O Si O O O O O O O Si Si O O Si Si O O Si O O O O O O Si Si O Si Si O Si Si Si O Si O O O Si Si O O O O O Si Si O O Si Si O O O O O O Si O O O O Si O O O O Si O O O O Hf O O Hf O O O O O O O Hf O O O O O O Hf O O O O Hf O O O Hf Hf O O Hf Hf O O O O O O O O Hf O Hf O Hf Hf O Hf O Hf O Hf O Hf Hf O Hf O O Hf O Hf Hf O O Hf O Hf O Ta O Ta Rb O Rb Rb O O Rb Rb O Rb O O", "tags": "1110101000100111000001001001111110110001010111110001001000010100101100101222221122111122212121221122121111222111111212221222212121112121222112111111111111111111", "positions_angstrom": [[2.048, 6.462, 9.15], [2.093, 7.981, 12.27], [10.359, 1.974, 10.982], [10.174, 3.996, 5.431], [4.336, 9.134, 16.378], [6.128, 1.006, 5.909], [5.725, 1.534, 10.42], [4.032, 7.667, 8.532], [0.287, 7.834, 7.747], [8.171, 8.088, 8.097], [5.147, 9.07, 14.884], [9.475, 1.37, 5.822], [5.433, 10.312, 6.803], [2.62, 4.916, 9.384], [10.005, 8.545, 10.046], [9.226, 10.362, 11.746], [9.619, 8.668, 8.497], [2.504, 10.096, 7.065], [2.319, 4.42, 5.81], [2.261, 8.677, 6.263], [0.765, 8.012, 6.203], [6.958, 7.073, 10.185], [1.303, 0.606, 6.692], [10.314, 9.224, 5.592], [5.898, 8.32, 12.343], [5.412, 8.695, 6.486], [7.575, 3.194, 5.733], [2.55, 4.924, 12.292], [4.809, 8.19, 13.592], [3.334, 5.031, 10.846], [7.072, 7.305, 11.807], [8.866, 1.277, 11.07], [9.925, 4.356, 10.13], [4.936, 7.294, 7.228], [6.153, 2.067, 11.963], [0.549, 3.413, 10.778], [6.409, 2.52, 8.035], [6.594, 1.3, 9.097], [6.242, 6.45, 7.675], [1.694, 3.55, 9.637], [8.523, 5.543, 8.655], [9.728, 8.851, 11.622], [10.264, 0.127, 6.476], [8.141, 1.129, 9.616], [1.216, 3.959, 12.145], [4.764, 6.616, 13.94], [8.561, 7.888, 12.14], [6.981, 5.932, 12.623], [9.132, 2.937, 6.14], [0.816, 5.0, 6.063], [6.099, 10.469, 8.286], [2.54, 8.383, 10.754], [6.217, 2.586, 6.41], [9.75, 4.507, 8.529], [1.946, 6.409, 12.594], [9.269, 3.171, 7.744], [0.504, 5.069, 7.661], [4.152, 6.164, 6.352], [0.719, 6.55, 5.499], [3.295, 8.654, 13.097], [3.755, 4.588, 6.582], [2.512, 3.298, 18.676], [2.544, 9.824, 8.657], [3.454, 4.271, 8.146], [0.619, 8.651, 12.442], [7.463, 6.754, 8.668], [5.8, 3.652, 11.921], [7.834, 2.049, 12.026], [3.888, 0.28, 6.662], [4.923, 3.544, 6.084], [2.64, 8.064, 9.201], [9.679, 10.195, 7.939], [1.441, 2.907, 15.483], [1.985, 2.507, 22.6], [9.76, 2.498, 22.795], [3.39, 7.748, 23.09], [2.018, 0.75, 24.551], [7.269, 0.75, 24.552], [9.798, 4.603, 19.275], [3.171, 9.259, 18.817], [9.753, 5.995, 22.8], [7.263, 4.249, 24.566], [0.656, 4.343, 20.781], [2.463, 0.986, 17.69], [2.73, 9.154, 16.099], [3.055, 5.918, 18.833], [8.636, 4.245, 23.091], [2.013, 4.247, 24.561], [-0.421, 0.744, 24.61], [0.024, 2.568, 19.196], [1.977, 5.993, 22.603], [4.748, 7.774, 17.144], [7.227, 5.993, 22.605], [7.027, 5.902, 20.396], [7.236, 2.509, 22.605], [9.76, 9.493, 22.792], [5.828, 0.393, 20.138], [3.219, 7.477, 20.93], [0.727, 2.498, 24.183], [7.266, 7.746, 24.556], [0.336, 6.457, 19.474], [4.825, 7.753, 24.62], [4.256, 7.532, 19.152], [1.086, 2.57, 17.309], [8.309, 0.698, 20.972], [8.379, 4.302, 20.768], [3.389, 4.249, 23.09], [5.978, 2.501, 24.188], [4.506, 9.498, 22.799], [5.577, 5.784, 18.88], [3.223, 1.208, 20.668], [6.208, 4.133, 14.808], [8.448, 7.742, 20.892], [3.2, 4.271, 20.976], [5.925, 7.851, 20.254], [-0.425, 7.746, 24.615], [4.34, 4.204, 19.306], [4.829, 0.749, 24.613], [8.641, 7.744, 23.088], [4.822, 4.249, 24.619], [7.144, 9.408, 20.555], [3.395, 0.751, 23.087], [2.014, 7.746, 24.558], [5.973, 5.998, 24.191], [4.51, 2.502, 22.798], [6.824, 2.278, 20.33], [4.503, 6.001, 22.804], [1.427, 9.691, 17.649], [1.984, 9.497, 22.602], [1.936, 5.944, 20.563], [9.586, 7.939, 18.906], [8.12, 2.047, 18.892], [0.726, 9.494, 24.183], [0.387, 0.971, 20.894], [7.236, 9.496, 22.603], [1.653, 2.532, 20.56], [-0.428, 4.245, 24.617], [8.646, 0.746, 23.085], [5.976, 9.498, 24.185], [0.301, 9.49, 19.401], [8.343, 6.121, 18.803], [0.722, 5.993, 24.187], [8.284, 9.604, 18.875], [4.087, 0.69, 18.937], [5.378, 1.228, 13.014], [9.702, 0.77, 19.476], [3.562, 4.354, 13.367], [5.509, 4.87, 13.369], [7.546, 0.663, 16.555], [4.974, 10.431, 17.11], [9.605, 3.877, 14.608], [3.138, 0.745, 11.513], [0.04, 8.193, 17.176], [-0.19, 4.276, 17.355], [4.023, 1.959, 15.307], [1.862, 6.127, 16.304], [5.889, 4.097, 20.662], [6.902, 6.322, 16.492], [5.224, 2.464, 18.746], [-0.072, 0.724, 17.485]]}, "run_times": ["melt and quench of 2 cells with the learned potential PET-MAD, 64 runs (160 atoms): 2,483 to 6,581 s each on 4 vCPUs (AMD EPYC, Intel Xeon).", "r²SCAN relaxation, 122 runs (160 atoms): 119 to 1,539 s each on 16 vCPUs (AMD EPYC, Intel Xeon).", "HSE06 single point, 3 runs (160 atoms): 380 to 467 s each on 16 vCPUs (AMD EPYC)."]}